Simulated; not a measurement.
{"series": "H replaced by F, on Si(100)-(2×1), with one H on each dimer atom", "what_changes": "the coverage", "about": "These values are gathered from the members' own records, and the series may have further members that aren't given here. A pair of members is compared in the methods that have both. The methods disagree on it if two put it in opposite orders, each by more than any stated margin, and it's otherwise too close to tell if one is within that margin. Signs are counted likewise. A percentage is null where the mean size is within the margin. Agreement between methods doesn't show that they're right.", "quantities": [{"quantity": "the mean energy of H(surface) + HF(g) → F(surface) + H₂(g), in eV", "methods_and_checks": ["r²SCAN+rVV10, on the lowest structures that a search on learned potentials and DFT's relaxations found. A mean or a change counts from the starting surface. RPBE, rev-vdW-DF2 and HSE06 are single points on the r²SCAN+rVV10 structures and lattice, and of those only rev-vdW-DF2 has dispersion. The cell keeps the untreated lattice, so a modified layer can be strained. Energies have no zero-point, thermal or spin–orbit terms, and none is a barrier. Against measurements, r²SCAN+rVV10 overbound atoms on metals by a mean 12% of their bonds (28% for halogens), where RPBE erred by 5%, and its shifts of levels were off by 38%. Both missed our marks. No binding energy was checked on a semiconductor."], "members": [{"member": "0.8 per nm², or 1/8 for each (1×1) cell of the unreconstructed face", "note": "The added atoms lie on the surface, and break none of its back bonds.", "r²SCAN+rVV10": -1.02, "RPBE": -0.85, "rev-vdW-DF2": -0.98, "HSE06": -0.83}, {"member": "1.7 per nm², or 1/4 for each (1×1) cell of the unreconstructed face", "note": "The added atoms lie on the surface, and break none of its back bonds.", "r²SCAN+rVV10": -1.02, "RPBE": -0.85, "rev-vdW-DF2": -0.98, "HSE06": -0.83}, {"member": "3.4 per nm², or 1/2 for each (1×1) cell of the unreconstructed face", "note": "The added atoms lie on the surface, and break none of its back bonds.", "r²SCAN+rVV10": -1.01, "RPBE": -0.84, "rev-vdW-DF2": -0.97, "HSE06": -0.82}, {"member": "5.1 per nm², or 3/4 for each (1×1) cell of the unreconstructed face", "note": "The added atoms lie on the surface, and break none of its back bonds.", "r²SCAN+rVV10": -0.99, "RPBE": -0.82, "rev-vdW-DF2": -0.95, "HSE06": -0.8}, {"member": "6.8 per nm², or 1 for each (1×1) cell of the unreconstructed face", "note": "The added atoms lie on the surface, and break none of its back bonds.", "r²SCAN+rVV10": -0.98, "RPBE": -0.8, "rev-vdW-DF2": -0.94, "HSE06": -0.79}], "agreement": {"margin": 0.03, "all methods": {"on_each_member's_sign": {"agree": 5, "disagree": 0}, "on_each_pair's_order": {"agree": 2, "disagree": 0, "too_close_to_tell": 8}}, "RPBE against r²SCAN+rVV10": {"on_each_member's_sign": {"agree": 5, "disagree": 0}, "on_each_pair's_order": {"agree": 2, "disagree": 0, "too_close_to_tell": 8}, "mean_difference": 0.172, "mean_absolute_difference_as_percent_of_the_mean_size": 17.1, "mean_absolute_difference_in_changes_between_members_as_percent_of_their_mean_size": null}, "rev-vdW-DF2 against r²SCAN+rVV10": {"on_each_member's_sign": {"agree": 5, "disagree": 0}, "on_each_pair's_order": {"agree": 2, "disagree": 0, "too_close_to_tell": 8}, "mean_difference": 0.04, "mean_absolute_difference_as_percent_of_the_mean_size": 4.0, "mean_absolute_difference_in_changes_between_members_as_percent_of_their_mean_size": null}, "HSE06 against r²SCAN+rVV10": {"on_each_member's_sign": {"agree": 5, "disagree": 0}, "on_each_pair's_order": {"agree": 2, "disagree": 0, "too_close_to_tell": 8}, "mean_difference": 0.19, "mean_absolute_difference_as_percent_of_the_mean_size": 18.9, "mean_absolute_difference_in_changes_between_members_as_percent_of_their_mean_size": null}}}, {"quantity": "the rise of the vacuum level over the slab's inside, in eV", "methods_and_checks": ["r²SCAN+rVV10, on the lowest structures that a search on learned potentials and DFT's relaxations found. A mean or a change counts from the starting surface. RPBE, rev-vdW-DF2 and HSE06 are single points on the r²SCAN+rVV10 structures and lattice, and of those only rev-vdW-DF2 has dispersion. The cell keeps the untreated lattice, so a modified layer can be strained. Energies have no zero-point, thermal or spin–orbit terms, and none is a barrier. Against measurements, r²SCAN+rVV10 overbound atoms on metals by a mean 12% of their bonds (28% for halogens), where RPBE erred by 5%, and its shifts of levels were off by 38%. Both missed our marks. No binding energy was checked on a semiconductor."], "members": [{"member": "0.8 per nm², or 1/8 for each (1×1) cell of the unreconstructed face", "r²SCAN+rVV10": 0.19, "RPBE": 0.18, "rev-vdW-DF2": 0.19, "HSE06": 0.21}, {"member": "1.7 per nm², or 1/4 for each (1×1) cell of the unreconstructed face", "r²SCAN+rVV10": 0.39, "RPBE": 0.36, "rev-vdW-DF2": 0.37, "HSE06": 0.41}, {"member": "3.4 per nm², or 1/2 for each (1×1) cell of the unreconstructed face", "r²SCAN+rVV10": 0.77, "RPBE": 0.73, "rev-vdW-DF2": 0.75, "HSE06": 0.83}, {"member": "5.1 per nm², or 3/4 for each (1×1) cell of the unreconstructed face", "r²SCAN+rVV10": 1.19, "RPBE": 1.12, "rev-vdW-DF2": 1.15, "HSE06": 1.28}, {"member": "6.8 per nm², or 1 for each (1×1) cell of the unreconstructed face", "r²SCAN+rVV10": 1.6, "RPBE": 1.51, "rev-vdW-DF2": 1.56, "HSE06": 1.73}], "agreement": {"margin": 0.03, "all methods": {"on_each_member's_sign": {"agree": 5, "disagree": 0}, "on_each_pair's_order": {"agree": 10, "disagree": 0}}, "RPBE against r²SCAN+rVV10": {"on_each_member's_sign": {"agree": 5, "disagree": 0}, "on_each_pair's_order": {"agree": 10, "disagree": 0}, "mean_difference": -0.048, "mean_absolute_difference_as_percent_of_the_mean_size": 5.8, "mean_absolute_difference_in_changes_between_members_as_percent_of_their_mean_size": 5.5}, "rev-vdW-DF2 against r²SCAN+rVV10": {"on_each_member's_sign": {"agree": 5, "disagree": 0}, "on_each_pair's_order": {"agree": 10, "disagree": 0}, "mean_difference": -0.024, "mean_absolute_difference_as_percent_of_the_mean_size": 2.9, "mean_absolute_difference_in_changes_between_members_as_percent_of_their_mean_size": 2.8}, "HSE06 against r²SCAN+rVV10": {"on_each_member's_sign": {"agree": 5, "disagree": 0}, "on_each_pair's_order": {"agree": 10, "disagree": 0}, "mean_difference": 0.064, "mean_absolute_difference_as_percent_of_the_mean_size": 7.7, "mean_absolute_difference_in_changes_between_members_as_percent_of_their_mean_size": 8.0}}}, {"quantity": "the energy to take off SiF(g), in eV", "methods_and_checks": ["r²SCAN+rVV10. Each value is one local removal from the lowest structure that a search found, with ligands from within 5 Å. What stays behind was only relaxed, so a value is an upper bound, and can jump by several eV between members with the atom that was within reach and how well its hole heals. All the methods share those structures, so their agreement doesn't make such a jump a trend in etching. None has been checked against a measurement. RPBE, rev-vdW-DF2 and HSE06 are single points on the r²SCAN+rVV10 structures and lattice, and of those only rev-vdW-DF2 has dispersion. The cell keeps the untreated lattice, so a modified layer can be strained. Energies have no zero-point, thermal or spin–orbit terms, and none is a barrier."], "members": [{"member": "0.8 per nm², or 1/8 for each (1×1) cell of the unreconstructed face", "note": "Bonds cut: 3 Si–Si. It had 1 of its 1 ligand already. With the rest in its lowest known form it would be 6.10 eV in r²SCAN+rVV10.", "r²SCAN+rVV10": 6.26, "RPBE": 5.33, "rev-vdW-DF2": 5.77, "HSE06": 6.17}, {"member": "1.7 per nm², or 1/4 for each (1×1) cell of the unreconstructed face", "note": "Bonds cut: 3 Si–Si, 1 Si–H and 1 Si–F. It had none of its 1 ligand, and took 1 from other atoms.", "r²SCAN+rVV10": 6.06, "RPBE": 5.15, "rev-vdW-DF2": 5.56, "HSE06": 5.99}, {"member": "3.4 per nm², or 1/2 for each (1×1) cell of the unreconstructed face", "note": "Bonds cut: 3 Si–Si. It had 1 of its 1 ligand already.", "r²SCAN+rVV10": 6.25, "RPBE": 5.31, "rev-vdW-DF2": 5.76, "HSE06": 6.16}, {"member": "5.1 per nm², or 3/4 for each (1×1) cell of the unreconstructed face", "note": "Bonds cut: 3 Si–Si. It had 1 of its 1 ligand already.", "r²SCAN+rVV10": 6.1, "RPBE": 5.14, "rev-vdW-DF2": 5.57, "HSE06": 6.01}, {"member": "6.8 per nm², or 1 for each (1×1) cell of the unreconstructed face", "note": "Bonds cut: 3 Si–Si. It had 1 of its 1 ligand already.", "r²SCAN+rVV10": 6.08, "RPBE": 5.13, "rev-vdW-DF2": 5.55, "HSE06": 5.99}], "agreement": {"margin": 0.03, "all methods": {"on_each_member's_sign": {"agree": 5, "disagree": 0}, "on_each_pair's_order": {"agree": 6, "disagree": 0, "too_close_to_tell": 4}}, "RPBE against r²SCAN+rVV10": {"on_each_member's_sign": {"agree": 5, "disagree": 0}, "on_each_pair's_order": {"agree": 6, "disagree": 0, "too_close_to_tell": 4}, "mean_difference": -0.938, "mean_absolute_difference_as_percent_of_the_mean_size": 15.3, "mean_absolute_difference_in_changes_between_members_as_percent_of_their_mean_size": 21.1}, "rev-vdW-DF2 against r²SCAN+rVV10": {"on_each_member's_sign": {"agree": 5, "disagree": 0}, "on_each_pair's_order": {"agree": 6, "disagree": 0, "too_close_to_tell": 4}, "mean_difference": -0.508, "mean_absolute_difference_as_percent_of_the_mean_size": 8.3, "mean_absolute_difference_in_changes_between_members_as_percent_of_their_mean_size": 21.1}, "HSE06 against r²SCAN+rVV10": {"on_each_member's_sign": {"agree": 5, "disagree": 0}, "on_each_pair's_order": {"agree": 6, "disagree": 0, "too_close_to_tell": 4}, "mean_difference": -0.086, "mean_absolute_difference_as_percent_of_the_mean_size": 1.4, "mean_absolute_difference_in_changes_between_members_as_percent_of_their_mean_size": 7.0}}}, {"quantity": "the energy to take off SiF₂(g), in eV", "methods_and_checks": ["r²SCAN+rVV10. Each value is one local removal from the lowest structure that a search found, with ligands from within 5 Å. What stays behind was only relaxed, so a value is an upper bound, and can jump by several eV between members with the atom that was within reach and how well its hole heals. All the methods share those structures, so their agreement doesn't make such a jump a trend in etching. None has been checked against a measurement. RPBE, rev-vdW-DF2 and HSE06 are single points on the r²SCAN+rVV10 structures and lattice, and of those only rev-vdW-DF2 has dispersion. The cell keeps the untreated lattice, so a modified layer can be strained. Energies have no zero-point, thermal or spin–orbit terms, and none is a barrier."], "members": [{"member": "1.7 per nm², or 1/4 for each (1×1) cell of the unreconstructed face", "note": "Bonds cut: 2 Si–F, 3 Si–Si and 1 Si–H. It had none of its 2 ligands, and took 2 from other atoms. With the rest in its lowest known form it would be 5.14 eV in r²SCAN+rVV10.", "r²SCAN+rVV10": 5.44, "RPBE": 4.5, "rev-vdW-DF2": 4.93, "HSE06": 5.38}, {"member": "3.4 per nm², or 1/2 for each (1×1) cell of the unreconstructed face", "note": "Bonds cut: 3 Si–Si, 1 Si–H and 2 Si–F. It had none of its 2 ligands, and took 2 from other atoms.", "r²SCAN+rVV10": 5.36, "RPBE": 4.3, "rev-vdW-DF2": 4.63, "HSE06": 5.12}, {"member": "5.1 per nm², or 3/4 for each (1×1) cell of the unreconstructed face", "note": "Bonds cut: 3 Si–Si and 1 Si–F. It had 1 of its 2 ligands, and took 1 from other atoms.", "r²SCAN+rVV10": 4.97, "RPBE": 3.77, "rev-vdW-DF2": 4.18, "HSE06": 4.73}, {"member": "6.8 per nm², or 1 for each (1×1) cell of the unreconstructed face", "note": "Bonds cut: 1 Si–F and 3 Si–Si. It had 1 of its 2 ligands, and took 1 from other atoms.", "r²SCAN+rVV10": 4.92, "RPBE": 3.71, "rev-vdW-DF2": 4.12, "HSE06": 4.66}], "agreement": {"margin": 0.03, "all methods": {"on_each_member's_sign": {"agree": 4, "disagree": 0}, "on_each_pair's_order": {"agree": 6, "disagree": 0}}, "RPBE against r²SCAN+rVV10": {"on_each_member's_sign": {"agree": 4, "disagree": 0}, "on_each_pair's_order": {"agree": 6, "disagree": 0}, "mean_difference": -1.1, "mean_absolute_difference_as_percent_of_the_mean_size": 21.3, "mean_absolute_difference_in_changes_between_members_as_percent_of_their_mean_size": 48.7}, "rev-vdW-DF2 against r²SCAN+rVV10": {"on_each_member's_sign": {"agree": 4, "disagree": 0}, "on_each_pair's_order": {"agree": 6, "disagree": 0}, "mean_difference": -0.708, "mean_absolute_difference_as_percent_of_the_mean_size": 13.7, "mean_absolute_difference_in_changes_between_members_as_percent_of_their_mean_size": 47.7}, "HSE06 against r²SCAN+rVV10": {"on_each_member's_sign": {"agree": 4, "disagree": 0}, "on_each_pair's_order": {"agree": 6, "disagree": 0}, "mean_difference": -0.2, "mean_absolute_difference_as_percent_of_the_mean_size": 3.9, "mean_absolute_difference_in_changes_between_members_as_percent_of_their_mean_size": 30.8}}}, {"quantity": "the energy to take off SiF₄(g), in eV", "methods_and_checks": ["r²SCAN+rVV10. Each value is one local removal from the lowest structure that a search found, with ligands from within 5 Å. What stays behind was only relaxed, so a value is an upper bound, and can jump by several eV between members with the atom that was within reach and how well its hole heals. All the methods share those structures, so their agreement doesn't make such a jump a trend in etching. None has been checked against a measurement. RPBE, rev-vdW-DF2 and HSE06 are single points on the r²SCAN+rVV10 structures and lattice, and of those only rev-vdW-DF2 has dispersion. The cell keeps the untreated lattice, so a modified layer can be strained. Energies have no zero-point, thermal or spin–orbit terms, and none is a barrier."], "members": [{"member": "3.4 per nm², or 1/2 for each (1×1) cell of the unreconstructed face", "note": "Bonds cut: 3 Si–Si, 1 Si–H and 4 Si–F. It had none of its 4 ligands, and took 4 from other atoms. With the rest in its lowest known form it would be 4.50 eV in r²SCAN+rVV10.", "r²SCAN+rVV10": 5.02, "RPBE": 4.36, "rev-vdW-DF2": 4.79, "HSE06": 4.97}, {"member": "5.1 per nm², or 3/4 for each (1×1) cell of the unreconstructed face", "note": "Bonds cut: 3 Si–Si and 3 Si–F. It had 1 of its 4 ligands, and took 3 from other atoms.", "r²SCAN+rVV10": 4.48, "RPBE": 3.61, "rev-vdW-DF2": 4.02, "HSE06": 4.33}, {"member": "6.8 per nm², or 1 for each (1×1) cell of the unreconstructed face", "note": "Bonds cut: 3 Si–Si and 3 Si–F. It had 1 of its 4 ligands, and took 3 from other atoms.", "r²SCAN+rVV10": 4.25, "RPBE": 3.32, "rev-vdW-DF2": 3.76, "HSE06": 4.15}], "agreement": {"margin": 0.03, "all methods": {"on_each_member's_sign": {"agree": 3, "disagree": 0}, "on_each_pair's_order": {"agree": 3, "disagree": 0}}, "RPBE against r²SCAN+rVV10": {"on_each_member's_sign": {"agree": 3, "disagree": 0}, "on_each_pair's_order": {"agree": 3, "disagree": 0}, "mean_difference": -0.82, "mean_absolute_difference_as_percent_of_the_mean_size": 17.9, "mean_absolute_difference_in_changes_between_members_as_percent_of_their_mean_size": 35.1}, "rev-vdW-DF2 against r²SCAN+rVV10": {"on_each_member's_sign": {"agree": 3, "disagree": 0}, "on_each_pair's_order": {"agree": 3, "disagree": 0}, "mean_difference": -0.393, "mean_absolute_difference_as_percent_of_the_mean_size": 8.6, "mean_absolute_difference_in_changes_between_members_as_percent_of_their_mean_size": 33.8}, "HSE06 against r²SCAN+rVV10": {"on_each_member's_sign": {"agree": 3, "disagree": 0}, "on_each_pair's_order": {"agree": 3, "disagree": 0}, "mean_difference": -0.1, "mean_absolute_difference_as_percent_of_the_mean_size": 2.2, "mean_absolute_difference_in_changes_between_members_as_percent_of_their_mean_size": 13.0}}}]}